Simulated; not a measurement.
{"formula": "Ba3SrIr", "space_group": "Cc", "property": "Bader charges", "method": {"name": "r²SCAN+rVV10, with Bader's analysis of the density", "program": "our DFT code", "known_error": "In our tests on over 100 crystals, our DFT code's and VASP's mean charges of an element differed by 0.01 e in the median, and by about 0.3 e at most, in perchlorates, where our DFT code's match a calculation with all the electrons."}, "notes": ["Sites are numbered by element in the order of the structure's list, and are given only where an element's atoms differ by 0.05 e or more.", "A Bader charge is not an oxidation state: in a salt it's usually smaller, and in an alloy it also counts how the atoms share the space.", "Our own script averages the atoms' charges, and gives any maximum of the density on a bond between two like atoms of a non-metal or metalloid to those atoms.", "The values leave out spin–orbit coupling."], "caution": "Some of these results are doubtful; see the notes after them.", "structure": {"cell": {"a": 8.76, "b": 17.565, "c": 7.759, "beta": 124.01}, "sites": [["Ba", "4a", 0, 0.0662, 0], ["Ba", "4a", 0.004, 0.1952, 0.5302], ["Ba", "4a", 0.4839, 0.1904, 0.4692], ["Sr", "4a", 0.4808, 0.0657, 1.0001], ["Ir", "4a", 0.2349, 0.1801, 0.9989]], "relaxed_in": "r²SCAN+rVV10", "starting_structure": "a calculated one from the Alexandria database"}, "values": {"mean_charges_e": null}, "ground_state": {"method": "r²SCAN+rVV10", "program": "our DFT code", "energy_above_hull_meV_per_atom": 14, "magnetic_order": "ferromagnetic", "kind_of_order_is_decided_in_this_method": false}, "notes_on_the_results": {"notes": ["A run for this analysis departs from the ground state's: a moment differs by 0.25 μB. So one of the two isn't converged, or they are in different states. For that reason its figures, which follow, don't count as the crystal's values.", "Bader charges, in e, as each element's mean: Ba +0.70, Sr +0.10 and Ir −2.21.", "Where an element's atoms differ, their charges by site are: Ba1 +0.56, Ba2 +0.79 and Ba3 +0.75.", "The atoms' regions have mean volumes, in Å³, of: Ba 46.4, Sr 61.5 and Ir 46.7.", "The remaining notes are on the crystal's structure and ground state.", "The magnetic order is undecided, since no order with opposed spins was tried. DFT often gives a metal weak moments that the real one lacks, so this one's may not be real."]}, "run_times": {"this_property": ["Our DFT code, r²SCAN+rVV10 single point with Bader charges (10 atoms, 180 k-points, spin-polarised): 5.0 min on 16 vCPUs (AMD EPYC)."]}}